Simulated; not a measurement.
{"formula": "InGaAlSb3", "space_group": "Imm2", "property": "point defect", "of": {"defect": "Si on Ga's site"}, "method": {"name": "r²SCAN+rVV10 supercell at one k-point, searched from several starting structures in PBEsol, corrected for its size, and set against HSE06's band edges", "program": "VASP 6.6.1, with our DFT code for the band edges and the permittivity, and pydefect 0.10.1 for the correction"}, "notes": ["Charges from +1 to −3 were calculated, in a supercell of 54 atoms whose images lie 13.3 Å apart. There, at one mean-value k-point, away from Γ, VASP relaxed 22 defect structures with PBEsol, and then, with r²SCAN+rVV10, the best at each charge that the defect held. A relaxation stops, often at its first step in the second functional, once it is predicted to gain under 4 meV more in the first or 8 meV in the second, and that gain is counted. One that runs out of steps may have up to 50 meV left. The size correction (after Kumagai and Oba) uses a static permittivity of 14.6 to 14.9 by axis.", "Only the nearest neighbours are listed, so longer bonds may be left out.", "The remaining notes are on the crystal's structure and ground state.", "Without spin–orbit coupling, a narrow gap in r²SCAN+rVV10 of a compound of Sb, Te, Hg or Tl can be too wide as well as too narrow.", "With spin–orbit coupling a gap in r²SCAN+rVV10 is usually too narrow, so it needn't be nearer the real one than the gap without."], "caution": "Some of these results are doubtful; see the notes after them.", "structure": {"cell": {"a": 4.417, "b": 4.424, "c": 18.834}, "sites": [["In", "2a", 0, 0, 0], ["Ga", "2a", 0, 0, 0.3305], ["Al", "2a", 0, 0, 0.6705], ["Sb", "2b", 0, 0.5, 0.2509], ["Sb", "2b", 0, 0.5, 0.5911], ["Sb", "2b", 0, 0.5, 0.9095]], "relaxed_in": "r²SCAN+rVV10", "starting_structure": "a calculated one from the Materials Project"}, "values": {"host_band_gap_eV": 0.95, "stable_charges": [1, 0], "transition_levels": [{"charges": "+1/0", "above_valence_band_eV": 0.94, "below_conduction_band_eV": 0.01, "kind": "shallow donor"}], "formation_energy_with_fermi_level_at_valence_band_top_eV": {"+1": 0.36, "0": 1.3, "-1": 2.54}, "formation_energy_with_fermi_level_in_mid_gap_eV": 0.84, "growth_for_these_energies": {"favours_the_defect": "most", "chemical_potentials_from_elements_at_0_K_eV": {"Si": 0.0, "Ga": -0.41}, "in_equilibrium_with": ["the phases into which the crystal would decompose, in its place", "elemental Sb", "elemental Si", "solid GaSb from the Materials Project"]}}, "ground_state": {"method": "r²SCAN+rVV10", "program": "our DFT code", "energy_above_hull_meV_per_atom": 13, "magnetic_order": "none"}, "notes_on_the_results": {"notes": ["Aligned by the mean electrostatic potential, HSE06's valence-band top lies 0.16 eV below r²SCAN+rVV10's, and its conduction-band bottom 0.17 eV above r²SCAN+rVV10's, whose gap is 0.62 eV with the supercell's settings. These values leave out spin–orbit coupling, which narrows the ground state's gap by 0.20 eV. Unless it is said below, a deep level stays put while those edges move, so its depth changes by that edge's shift.", "The level (+1/0) is shallow: no deeper state of its electron was found by a search that began in PBEsol, and a hydrogen-like model with a calculated band mass of 0.088 free-electron masses binds it by under 0.01 eV. No negative state was found to be stable in the gap (though the crossing (+1/−1) lies only 0.14 eV inside the conduction band).", "At a charge of +1, it has 4 Sb at 2.64 Å, where Ga had 4 Sb at 2.67 Å.", "At a charge of −1 it or the atoms near it can rearrange, but the best such structure that was found misses being stable by 0.28 eV where it comes nearest: it has 3 Sb at 2.64 to 2.67 Å and 1 Al at 2.78 Å, where Ga had 4 Sb at 2.67 Å (of which 1 Sb is now 4.01 Å away), and lies 1.7 Å off the site.", "These energies put the crystal 13 meV per atom above its competing phases of other formulas, which is within the functional's error, so it is taken as level with them, which narrows the chemical potentials' range or fixes them.", "These numbers aren't settled, and are only for information. With the Fermi level at the valence-band top, the formation energy came out at 5.97 eV at a charge of −3.", "With the Fermi level at the valence-band top, the formation energy is 4.00 eV at a charge of −2. By these runs that charge is never stable, and in a larger cell the defect may not keep it."], "on_the_method": {"known_error": "Twenty donors' levels were 0.15 eV from measured ones on average, but the seven deeper than 0.1 eV were 0.4 off and the worst 1.4; formation energies were 0.5 eV off for Schottky and Frenkel pairs, nearly all in halides, and a like calculation of neutral oxygen vacancies was 0.8 eV off."}}, "run_times": {"this_property": ["Our DFT code, r²SCAN single point, 2 runs (6 atoms): 11 s (48 k-points) and 31 s (200 k-points) on 4 vCPUs (AMD EPYC).", "Our DFT code, r²SCAN single point with band energies, 2 runs (6 atoms, 147 k-points): 13 s (bands at 4 k-points) and 29 s (bands at 110 k-points) on 4 vCPUs (AMD EPYC).", "Our DFT code, HSE06 single point with band energies (6 atoms, 72 k-points, bands at 2 k-points): 49 s on 16 vCPUs (AMD EPYC).", "Our DFT code, r²SCAN single point with band energies (6 atoms, 147 k-points, bands at 4 k-points): 10 s on 4 vCPUs (AMD EPYC).", "Our DFT code, r²SCAN DFPT Γ-point phonons, permittivity and Born charges with their ground state (6 atoms, 200 k-points, further k-points of its own for the field's response): 73 s on 16 vCPUs (AMD EPYC).", "pydefect, finite-size charge corrections, 30 runs: 1 to 3 s each on 4 vCPUs (AMD EPYC), summing to 70 s.", "Its runs, timed or not, include those on the perfect crystal, and any on an element, but not those behind its hull of competing phases."]}}